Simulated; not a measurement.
{"formula": "CsAsCl4", "space_group": "P2_1", "property": "band gap", "method": {"name": "HSE06, without phonons or spin–orbit coupling, but for the values that name the coupling", "program": "dft", "known_error": "In our tests on 150 semiconductors to which it gave 1 to 4 eV, HSE06 missed the measured gap by 0.3 eV on average, and was up to about 1 eV too narrow in ionic ones."}, "notes": ["Coordinates of k are in the reciprocal axes of the conventional cell."], "caution": "The crystal's structure or ground state is in some doubt; see the notes after the results.", "structure": {"cell": {"a": 7.389, "b": 5.496, "c": 9.466, "beta": 99.87}, "sites": [["Cs", "2a", 0.047, 0, 0.2732], ["As", "2a", 0.5125, 0.9863, 0.7865], ["Cl", "2a", 0.1943, 0.9989, 0.6429], ["Cl", "2a", 0.1788, 0.4974, 0.0748], ["Cl", "2a", 0.3706, 0.4995, 0.4117], ["Cl", "2a", 0.4934, 0.5836, 0.8132]], "relaxed_in": "r²SCAN+rVV10", "starting_structure": "a calculated one from the Open Quantum Materials Database"}, "values": {"band_gap_eV": 3.72, "gap_type": "indirect, but nearly direct", "valence_top_at": "zone-boundary point k = (0.5, 0.5, 0)", "conduction_bottom_at": "zone-boundary point k = (0, 0.5, 0.5)", "least_direct_gap_eV": 3.74, "least_direct_gap_at": "zone-boundary point k = (0.5, 0.5, 0)", "band_gap_with_spin_orbit_eV": 3.71}, "ground_state": {"method": "r²SCAN+rVV10", "program": "dft", "energy_above_hull_meV_per_atom": 58, "band_gap_eV": 3.04, "magnetic_order": "none"}, "notes_on_the_results": {"notes": ["The gap with spin–orbit coupling is HSE06's, less the 0.01 eV that the coupling takes from the gap in r²SCAN on this structure.", "The remaining notes are on the crystal's structure and ground state.", "The crystal's relaxation moved far from the starting structure."]}, "run_times": {"this_property": ["HSE06 single point with band energies (12 atoms, 18 k-points, bands at 7 k-points): 13 s on 16 vCPUs (AMD EPYC).", "r²SCAN single point, 2 runs (12 atoms): 22 s (32 k-points) and 39 s (100 k-points) on 4 vCPUs (Intel Xeon).", "r²SCAN single point with band energies (12 atoms, 32 k-points, bands at 86 k-points): 25 s on 16 vCPUs (Intel Xeon).", "r²SCAN single point with band energies, 3 runs (12 atoms, 32 k-points): from 28 s (bands at 16 k-points) to 32 s (bands at 26 k-points) on 4 vCPUs (Intel Xeon), summing to 91 s.", "r²SCAN+SOC single point with band energies (12 atoms, 32 k-points, with a search for the band edges over many further k-points): 1.7 min on 16 vCPUs (Intel Xeon).", "Together these used 48 vCPU-minutes.", "Of these, the runs added for a study of the band edges with spin–orbit coupling (methods run: r²SCAN, r²SCAN+SOC) used 45 vCPU-minutes.", "A calculation may also rest on runs that weren't added for it."]}}